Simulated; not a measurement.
{"formula": "SrIn2Te2Se2", "space_group": "Cccm", "property": "refractive index and optical absorption", "method": {"name": "r²SCAN+rVV10 by independent particles, moved to HSE06's gap, without excitons, local fields, phonons or spin–orbit coupling", "program": "dft", "known_error": "In our tests on 54 crystals with direct gaps over 1.2 eV, it missed the refractive index measured below the gap by 3% on average, while Abbe numbers were about a quarter too high, and absorption near the edge was often only half the measured."}, "notes": ["If p, d or f levels of Te form a band edge, spin–orbit coupling mixes them, which can brighten a weak or forbidden transition, though not one that parity forbids, and can shrink the spread between polarisations.", "The onsets share the error of HSE06's gap. In our tests on 150 semiconductors to which it gave 1 to 4 eV, HSE06 missed the measured gap by 0.3 eV on average, and was up to about 1 eV too narrow in ionic ones.", "Coordinates of k are in the reciprocal axes of the conventional cell.", "The remaining notes are on the crystal's structure and ground state.", "The gap in r²SCAN+rVV10 is typically 20 to 30% too narrow, by our tests."], "caution": "Some of these results are doubtful; see the notes after them.", "structure": {"cell": {"a": 6.984, "b": 11.494, "c": 11.385}, "sites": [["Sr", "4a", 0, 0, 0.25], ["In", "8l", 0.0122, 0.263, 0], ["Te", "8l", 0.2348, 0.9342, 0], ["Se", "8k", 0.25, 0.25, 0.1774]], "relaxed_in": "r²SCAN+rVV10", "starting_structure": "a calculated one, made by putting other elements into a structure from the Materials Project or the Crystallography Open Database and relaxing it with the learned potential PET-OMat"}, "values": {"refractive_index_at_long_wavelengths": 2.65, "electronic_permittivity": 7.0, "refractive_index_at_589_nm": 2.95, "refractive_index_at_589_nm_by_polarisation": {"along a": 3.16, "along b": 3.01, "along c": 2.65}, "birefringence_at_long_wavelengths": 0.36, "birefringence_at_589_nm": 0.513, "abbe_number": null, "onset_of_direct_absorption_at_1_per_μm_eV": 2.69, "onset_above_band_gap_eV": 0.53, "onset_of_direct_absorption_at_10_per_μm_eV": 2.87, "direct_absorption_at_589_nm_per_μm": 0, "efficiency_of_an_ideal_solar_cell_0.5_μm_thick_by_direct_absorption_percent": 7.1}, "ground_state": {"method": "r²SCAN+rVV10", "program": "dft", "energy_above_hull_meV_per_atom": 40, "magnetic_order": "none"}, "notes_on_the_results": {"notes": ["Every transition is moved up by 0.47 eV, which makes the least direct gap 2.57 eV, as in HSE06. The band gap in HSE06 is 2.15 eV, and without phonons nothing is absorbed between the two.", "The transition across r²SCAN+rVV10's least direct gap, at the zone-boundary point k = (0, 1, 0), is forbidden or nearly so: its Kane energy 2|p|²/m is under 0.01 eV. The first transition at that point whose mean Kane energy is 1 eV or more lies 0.61 eV higher.", "Some polarisation reaches 1 per μm at 2.66 eV, and at 2.78 eV all of them do, a spread of 0.11 eV. By axis, it is first reached at 2.78 eV along a, 2.66 eV along b and 2.76 eV along c.", "Up to 10 eV, the mean ε₂, smoothed by 0.1 eV, has peaks of 9.7 at 3.8 eV and 11 at 5.4 eV.", "The mean index rises by 0.3602 from 656 to 486 nm, for an Abbe number of 5.4, which doesn't count, since the crystal absorbs at or near those wavelengths.", "Sunlight (AM1.5G) offers 11.5 mA/cm² above the band gap of 2.15 eV, of which a film 500 nm thick on a mirror, with no reflection at its front, absorbs 4.3 by direct transitions. With only the radiative loss of a perfect absorber with that gap, a film's efficiency would be 7.1%. With so indirect a gap a real film also absorbs with a phonon's help, as silicon does, and could be far more efficient.", "Spin–orbit coupling, which is left out, narrows the least direct gap by 0.12 eV, and may move the onsets by as much."]}, "run_times": {"this_property": ["HSE06 single point with band energies (14 atoms, 24 k-points, bands at 6 k-points): 40 s on 16 vCPUs (Intel Xeon 6975P-C).", "r²SCAN+rVV10 single point with independent-particle optics (14 atoms, 48 k-points, 24-point k-mesh for the optics, 189 bands, k·p interpolation between the k-points): 2.7 min on 4 vCPUs (AMD EPYC).", "r²SCAN+rVV10 single point with independent-particle optics (14 atoms, 48 k-points, 1 k-point for the optics, 38 empty bands): 51 s on 4 vCPUs (AMD EPYC).", "Together these used 25 vCPU-minutes."]}}